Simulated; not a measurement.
{"formula": "ZrPd2Cd", "space_group": "Fm-3m", "property": "relaxed structure and formation energy", "method": {"name": "r²SCAN", "program": "dft", "known_error": "On alloys and other crystals with few anions or none in our tests, it missed measured formation enthalpies by 0.05 eV per atom and volumes by 1.5% on average. Its competing phases and elements may have used any of our builds. Put on one zero, their energies agreed within 0.13 meV per atom in nine of ten, but about one magnetic run in fifty ended in another state."}, "notes": ["A learned potential took the relaxation's first steps, and DFT finished it. No distortion of lower symmetry was looked for, except any that an order of spins or orbitals brings, so the crystal may be unstable against one.", "The hull is built from a list of measured and predicted phases of these elements, in the same method. Most of those were relaxed by a learned potential and then loosely by DFT, which in a few left the potential's cell as it was.", "In our tests the cohesive energies of 22 transition metals missed by 0.4 eV per atom on average, and a compound carries its elements' errors in proportion.", "The states at the Fermi level are averaged over about 0.1 eV.", "The formation energy is relative to ω-Zr (lower in r²SCAN than its usual form), fcc Pd (ferromagnetic in r²SCAN, unlike the real metal; the moments lower that metal by about 10 meV per Pd atom) and hcp Cd.", "The relaxed crystal is itself among the listed phases, one from the Materials Project."], "structure": {"cell": {"a": 6.553}, "sites": [["Zr", "4a", 0, 0, 0], ["Pd", "8c", 0.25, 0.25, 0.25], ["Cd", "4b", 0.5, 0.5, 0.5]], "relaxed_in": "r²SCAN", "before_relaxation": {"source": "a calculated one from the Open Quantum Materials Database", "space_group": "Fm-3m", "cell": {"a": 6.605}, "sites": [["Zr", "4a", 0, 0, 0], ["Pd", "8c", 0.25, 0.25, 0.25], ["Cd", "4b", 0.5, 0.5, 0.5]]}}, "values": {"formation_energy_eV_per_atom": -0.621, "energy_above_hull_meV_per_atom": 3, "cohesive_energy_eV_per_atom": 4.36, "band_gap_eV": 0.0, "states_at_fermi_level_per_eV_per_atom": 0.61, "unenhanced_sommerfeld_coefficient_mJ_per_K2_per_mol_of_atoms": 1.44, "density_g_per_cm3": 9.83, "volume_Å3_per_atom": 17.59, "magnetic_order": "none", "dimensions_of_bonding": 3, "is_polar": false, "nearest_neighbours_Å": {"Pd–Cd": 2.84, "Zr–Pd": 2.84}, "neighbours": {"Zr": "8 Pd at 2.84 Å and 6 Cd at 3.28 Å", "Pd": "4 Cd at 2.84 Å, 4 Zr at 2.84 Å and 6 Pd at 3.28 Å", "Cd": "8 Pd at 2.84 Å and 6 Zr at 3.28 Å"}, "lowest_mixture_of_other_formulas": [{"formula": "ZrPd3", "space_group": "P6_3/mmc", "share_of_atoms": 0.433, "formation_energy_eV_per_atom": -0.847, "structure_is_from": "the Materials Project"}, {"formula": "Zr2Pd2Cd", "space_group": "P4/mbm", "share_of_atoms": 0.354, "formation_energy_eV_per_atom": -0.608, "structure_is_from": "OQMD"}, {"formula": "Pd8Cd43", "space_group": "R3m", "share_of_atoms": 0.212, "formation_energy_eV_per_atom": -0.197, "structure_is_from": "the Materials Project"}], "energy_above_that_mixture_meV_per_atom": 3}, "notes_on_the_results": {"notes": ["Another structure of this formula, one from OQMD in space group Pmmn, lies 3 meV per atom above the crystal, which counts as a tie, and has nearly the same volume.", "No lower state came from starting with parallel or opposed spins."]}, "run_times": {"relaxation_and_ground_state": ["The learned potential PET-MAD, first guess at the structure, which DFT may not use (4 atoms): 10 s on 4 vCPUs (AMD EPYC).", "r²SCAN single point, 8 runs: from 6 s (4 atoms, 432 k-points, light settings) to 16 s (8 atoms, 256 k-points, spin-polarised, light settings) on 4 vCPUs (Intel Xeon), summing to 70 s.", "r²SCAN relaxation, 2 runs (4 atoms): 10 s (8×8×8 k-mesh, 5 steps) and 16 s (14×14×14 k-mesh, 4 steps) on 4 vCPUs (Intel Xeon).", "r²SCAN single point with band energies (4 atoms, 9×9×9 k-mesh, bands at 108 k-points): 9 s on 4 vCPUs (Intel Xeon).", "Together these used 7.7 vCPU-minutes."]}}